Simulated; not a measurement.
{"material": "HfO2 with Ca on 6.25% of the cation sites and Nb on 12.5% of the cation sites, stress-free", "series": ["Fluorite oxides with 2 Ca on cation sites and 4 Nb on cation sites, in a cell of 32 formula units, stress-free: the host changes", "HfO2 with 2 X on cation sites and 4 Nb on cation sites, in a cell of 32 formula units, stress-free: the element X changes", "HfO2 with n Ca on cation sites and 2n Nb on cation sites, in a cell of 32 formula units, stress-free: the number n changes"], "method": "Plane-wave PAW DFT in our DFT code, with static nuclei, in a neutral periodic cell of 32 formula units, Hf26Nb4Ca2O64. Structures were searched with the learned potential PET-MAD, which also proposed the steps, and relaxed on r²SCAN+rVV10's forces at the k-point (¼, ¼, ¼). Values in r²SCAN, PBEsol and LDA are each relaxed again in that functional, on its own lattice, and HSE06's are single points on the r²SCAN+rVV10 structures. Energies, gaps and charges are taken on four k-points that include Γ, after a search for lower electronic states, which also tries spin in the main method, and in the others if the gap is narrow. A gap is between the last filled and the first empty level there, a defect's included. The smooth cutoff is centred at 570 eV, or 510 eV in HSE06. The cell's edges are free and its angles held. The polar phase's long axis is a, its polar and spacer layers alternate along b, and its polar axis is c. Space groups are those of the pure oxides. The starting state was tested for a plateau by relaxing its atoms further, towards 0.001 eV/Å, and then its cell if they moved, and any fall of over 0.5 meV per formula unit was kept. The reversed states and any minimum on a route weren't tested so. The cations are in one fixed quasi-random arrangement. Coordinations are Hoppe's effective ones, with their weighted bond lengths. The dopants' and vacancies' sites aren't searched again in the reversed state, so it can differ in energy. Uniform reversal is a climbing elastic band on which the rows of anions along c are held in step, as is the ions' net shift along a and b. The atoms are otherwise free. A barrier is its top over the starting state. That top wasn't tested for a second unstable direction, so a lower way may lie beside it. The polarisation is half the charge that a reversal moves along c, by Berry phases. Those phases, and the images' and the reversed state's energies, are at (¼, ¼, ¼). The steepest slope is the field along c at which the band's own path would run downhill throughout. Nothing is relaxed in a field, so it only estimates the intrinsic coercive field. Real films switch by nuclei and moving walls, at lower fields. The free path holds no atoms, and its barrier depends on the cell's size. It was searched with PET-MAD, on which its way between the saddles rests. The other methods have only the saddle that is highest in the main one.", "known_errors": ["The checks against measurements give mean differences, for r²SCAN+rVV10 unless another method is named. Our marks were set beforehand. A value's is in brackets, and changes between compositions or stresses have to be within 50% of their size, with 80% going the right way.", "The polarisation by the tetragonal route, against spontaneous ones inferred from Y-doped HfO2 films: 12% off on 3 values (mark 20%). This met our marks.", "That polarisation, against √3 times the remanent one of (111) HfO2 films with Ce, Y or Zr: 2.1 times as large on 5 values (mark 20%); the changes are 46% off; 2 of 2 go the right way. This missed our marks. A remanent value counts only the part of a film that is polar and switches.", "The steepest slope of a uniform reversal's energy against its polarisation, on the route where it's least, against the coercive fields along c of (111) HfO2 films with Ce, Y or Zr: 7.7 times as large on 5 values (mark 50%). This missed our marks. Films switch by nuclei and moving walls.", "Barriers have no measured values. Other dopants weren't checked, nor the effects of vacancies or strain.", "VASP's r²SCAN+rVV10 differs by 4% on 22 barriers (of 74 meV per formula unit on average).", "In undoped crystals, on 24 barriers (of 106 meV per formula unit on average), the differences from the RPA are 5% for r²SCAN+rVV10, 7% for r²SCAN, 5% for PBEsol, 9% for LDA and 12% for HSE06.", "The free path is searched twice, the second time harder, and the lower sound one is kept. ", "Our DFT code warns that the Berry phases' mesh is coarse, but 2×2×4 k-points changed 15 polarisations by 0.3% at most.", "Another quasi-random arrangement of the dopants changed 48 uniform barriers by 11% on average, and 37 meV per formula unit at most."], "doubts": ["Some of these results are doubtful; see the notes after them."], "starting_state": {"r²SCAN+rVV10": {"a_b_c_A": [5.234, 5.015, 5.063], "volume_per_cation_site_A3": 33.22, "by_element": {"Nb": {"coordination": 6.3, "bond_A": 2.038, "bader_charge_e": 2.88}, "Hf": {"coordination": 6.7, "bond_A": 2.128, "bader_charge_e": 2.73}, "Ca": {"coordination": 6.8, "bond_A": 2.292, "bader_charge_e": 1.58}, "O": {"coordination": 3.3, "bond_A": 2.118, "bader_charge_e": -1.34}}, "mean_anion_shifts_from_fluorite_A": {"tetragonal_along_a": 0.35, "polar_along_c": 0.272, "antipolar_along_c": 0.271}}, "gap_eV": {"r²SCAN+rVV10": 3.45, "HSE06": 4.54}}, "uniform_reversal": {"by the tetragonal structure": {"motion": "The threefold oxygens go back through their fluorite sites, and the same layers end polar.", "barrier_meV_per_formula_unit": {"r²SCAN+rVV10": 60.5, "r²SCAN": 56.8, "PBEsol": 58.3, "LDA": 56.7, "HSE06": 52.8}, "polarisation_uC_per_cm2": {"r²SCAN+rVV10": 52.8, "r²SCAN": 50.4, "PBEsol": 53.1, "LDA": 55.7}, "steepest_slope_as_a_field_there_and_back_MV_per_cm": {"r²SCAN+rVV10": [15.0, 11.9], "r²SCAN": [13.9, 14.5], "PBEsol": [14.7, 11.6], "LDA": [15.3, 16.4]}, "reversed_state's_energy_meV_per_formula_unit": {"r²SCAN+rVV10": -17.5, "r²SCAN": -17.2, "PBEsol": -16.0, "LDA": -15.4}, "r²SCAN+rVV10": {"tetragonal_minimum": "a distorted one, in which only 19% of the Hf and Zr that could have eight bonds keep them", "anions'_mean_travel_against_the_cations_A": 0.559, "effective_charge_of_an_anion_over_that_travel_e": -1.96, "images": {"charge_switched_uC_per_cm2": [0.0, 8.1, 16.2, 23.9, 31.6, 43.7, 49.1, 57.7, 63.9, 77.3, 88.3, 97.4, 105.5], "energy_meV_per_formula_unit": [0.0, 12.4, 37.0, 54.9, 60.5, 51.9, 41.9, 44.8, 46.2, 36.5, 13.2, -8.1, -17.5], "largest_force_left_eV_per_A": 0.05}}, "top": {"r²SCAN+rVV10": {"a_b_c_A": [5.228, 5.054, 5.063], "volume_per_cation_site_A3": 33.44, "by_element": {"Nb": {"coordination": 5.2, "bond_A": 1.977, "bader_charge_e": 2.86}, "Hf": {"coordination": 6.3, "bond_A": 2.121, "bader_charge_e": 2.73}, "Ca": {"coordination": 7.1, "bond_A": 2.318, "bader_charge_e": 1.59}, "O": {"coordination": 3.0, "bond_A": 2.105, "bader_charge_e": -1.34}}, "mean_anion_shifts_from_fluorite_A": {"tetragonal_along_a": 0.311, "polar_along_c": 0.098, "antipolar_along_c": 0.076}}, "gap_eV": {"r²SCAN+rVV10": 3.46, "HSE06": 4.55}}}, "with the layers changing roles": {"motion": "The spacer layers turn polar as the polar ones turn into spacers. Halfway is the Pbcn structure, or the tetragonal one where the antipolar shift vanishes.", "barrier_meV_per_formula_unit": {"r²SCAN+rVV10": 67.9, "r²SCAN": 41.0, "PBEsol": 65.7, "LDA": 110.1, "HSE06": 27.8}, "HSE06_along_the_band": {"about": "The r²SCAN+rVV10 top is image 4, where the start is 0. HSE06 was run on each inner image whose r²SCAN+rVV10 energy over the start is positive and exceeds 80% of HSE06's at that top, and its highest counts as its top. Its own path wasn't relaxed.", "energy_by_image_meV_per_formula_unit": {"2": 20.5, "3": 27.8, "4": 22.5, "5": 3.6, "6": -11.5, "7": 1.5, "8": 20.4, "9": 27.7, "10": 22.8}}, "another_way": "In r²SCAN+rVV10 this band keeps an antipolar shift halfway, as the Pbcn structure does. A second band to the same state, begun by the tetragonal structure, has a barrier of 65.7 meV per formula unit. So this route's other values aren't for the lowest way to that state.", "polarisation_uC_per_cm2": {"r²SCAN+rVV10": 53.2, "r²SCAN": 50.8, "PBEsol": 53.4, "LDA": 55.9}, "steepest_slope_as_a_field_there_and_back_MV_per_cm": {"r²SCAN+rVV10": [11.9, 11.4], "r²SCAN": [10.0, 14.0], "PBEsol": [11.1, 10.8], "LDA": [13.6, 15.4]}, "reversed_state's_energy_meV_per_formula_unit": {"r²SCAN+rVV10": 4.4, "r²SCAN": 4.7, "PBEsol": 4.5, "LDA": 4.6}, "antipolar_shift_near_halfway_A": {"r²SCAN+rVV10": 0.39, "r²SCAN": 0.39, "PBEsol": 0.39, "LDA": 0.3}, "r²SCAN+rVV10": {"anions'_mean_travel_against_the_cations_A": 0.558, "effective_charge_of_an_anion_over_that_travel_e": -1.98, "images": {"charge_switched_uC_per_cm2": [0.0, 10.2, 33.1, 42.2, 49.7, 53.6, 58.8, 67.2, 75.5, 85.8, 96.7, 106.4], "energy_meV_per_formula_unit": [0.0, 12.8, 41.0, 61.6, 68.0, 61.8, 56.1, 59.9, 64.1, 59.6, 41.2, 16.1, 4.4], "largest_force_left_eV_per_A": 0.05}}, "top": {"r²SCAN+rVV10": {"a_b_c_A": [5.525, 4.981, 5.132], "volume_per_cation_site_A3": 35.31, "by_element": {"Nb": {"coordination": 5.5, "bond_A": 1.988, "bader_charge_e": 2.89}, "Hf": {"coordination": 5.8, "bond_A": 2.084, "bader_charge_e": 2.73}, "Ca": {"coordination": 6.0, "bond_A": 2.279, "bader_charge_e": 1.59}, "O": {"coordination": 2.8, "bond_A": 2.074, "bader_charge_e": -1.34}}, "mean_anion_shifts_from_fluorite_A": {"tetragonal_along_a": 0.486, "polar_along_c": 0.058, "antipolar_along_c": 0.313}}, "gap_eV": {"r²SCAN+rVV10": 3.7, "HSE06": 4.78}}}, "across the cation planes": {"motion": "The threefold oxygens go on through a plane of cations, by the Pbcm structure. That moves charge the opposite way to the other two routes.", "barrier_meV_per_formula_unit": {"r²SCAN+rVV10": 147.1, "r²SCAN": 158.7, "PBEsol": 146.6, "LDA": 143.7, "HSE06": 173.1}, "polarisation_uC_per_cm2": {"r²SCAN+rVV10": 69.3, "r²SCAN": 70.9, "PBEsol": 69.2, "LDA": 68.8}, "steepest_slope_as_a_field_there_and_back_MV_per_cm": {"r²SCAN+rVV10": [16.8, 19.7], "r²SCAN": [17.6, 21.1], "PBEsol": [17.3, 20.7], "LDA": [17.8, 21.3]}, "reversed_state's_energy_meV_per_formula_unit": {"r²SCAN+rVV10": 2.3, "r²SCAN": 2.6, "PBEsol": 2.5, "LDA": 2.7}, "r²SCAN+rVV10": {"anions'_mean_travel_against_the_cations_A": 0.708, "effective_charge_of_an_anion_over_that_travel_e": -2.03, "images": {"charge_switched_uC_per_cm2": [0.0, 6.6, 16.8, 30.8, 48.7, 68.9, 88.8, 106.0, 120.4, 130.9, 138.5], "energy_meV_per_formula_unit": [0.0, 5.4, 29.4, 77.0, 126.9, 147.0, 134.6, 99.7, 43.6, 11.1, 2.3], "largest_force_left_eV_per_A": 0.08}}, "top": {"r²SCAN+rVV10": {"a_b_c_A": [5.267, 4.938, 5.009], "volume_per_cation_site_A3": 32.57, "by_element": {"Nb": {"coordination": 5.8, "bond_A": 2.009, "bader_charge_e": 2.85}, "Hf": {"coordination": 6.3, "bond_A": 2.118, "bader_charge_e": 2.72}, "Ca": {"coordination": 6.4, "bond_A": 2.306, "bader_charge_e": 1.58}, "O": {"coordination": 3.0, "bond_A": 2.095, "bader_charge_e": -1.33}}, "mean_anion_shifts_from_fluorite_A": {"tetragonal_along_a": 0.367, "polar_along_c": 0.622, "antipolar_along_c": 0.624}}, "gap_eV": {"r²SCAN+rVV10": 3.19, "HSE06": 4.23}}}}, "easiest_uniform_route": {"r²SCAN+rVV10": "by the tetragonal structure", "r²SCAN": "with the layers changing roles", "PBEsol": "by the tetragonal structure", "LDA": "by the tetragonal structure", "HSE06": "with the layers changing roles", "note": "r²SCAN+rVV10 counts the second band with the layers changing roles. The other methods have only the first bands."}, "lowest_free_path_found": {"search": "PET-MAD relaxed 14 paths, towards 3 reversed states. The one that was kept, by its r²SCAN+rVV10 top, began as the route by the tetragonal structure, taken as a moving front. It has 1 high summit in PET-MAD, of which r²SCAN+rVV10 refined 1. No path began from the second, lower band with the layers changing roles, which might have led to a lower one.", "barrier_meV_per_formula_unit": {"r²SCAN+rVV10": 45.6, "r²SCAN": 43.5, "PBEsol": 42.5, "LDA": 42.4}, "r²SCAN+rVV10": {"barrier_eV_per_cell": 1.46, "barrier_over_the_lowest_uniform_one": 0.75, "rows_of_oxygen_at_the_top": {"under a fifth of the way": 1, "on their way": 7, "over four fifths of the way": 0}}, "top": {"r²SCAN+rVV10": {"a_b_c_A": [5.201, 5.053, 5.071], "volume_per_cation_site_A3": 33.32, "by_element": {"Nb": {"coordination": 5.6, "bond_A": 1.997, "bader_charge_e": 2.87}, "Hf": {"coordination": 6.4, "bond_A": 2.126, "bader_charge_e": 2.73}, "Ca": {"coordination": 7.5, "bond_A": 2.339, "bader_charge_e": 1.59}, "O": {"coordination": 3.1, "bond_A": 2.113, "bader_charge_e": -1.34}}, "mean_anion_shifts_from_fluorite_A": {"tetragonal_along_a": 0.298, "polar_along_c": 0.079, "antipolar_along_c": 0.027}}, "gap_eV": {"r²SCAN+rVV10": 3.34, "HSE06": 4.42}}}, "changes": {"from": "HfO2, stress-free", "the barrier to uniform reversal by the tetragonal structure, in meV per formula unit": {"r²SCAN+rVV10": -25.1, "r²SCAN": -27.8, "PBEsol": -21.5, "LDA": -22.2, "HSE06": -27.4, "methods_agree_on_the_sign": "yes"}, "the barrier to uniform reversal with the layers changing roles, in meV per formula unit": {"r²SCAN+rVV10": -24.9, "r²SCAN": -24.5, "PBEsol": -24.6, "LDA": -24.5, "HSE06": -24.2, "methods_agree_on_the_sign": "yes"}, "the barrier to uniform reversal across the cation planes, in meV per formula unit": {"r²SCAN+rVV10": -20.6, "r²SCAN": -23.3, "PBEsol": -23.9, "LDA": -22.5, "HSE06": -27.0, "methods_agree_on_the_sign": "yes"}, "the barrier on the lowest free path found, in meV per formula unit": {"r²SCAN+rVV10": -15.3, "PBEsol": -17.5, "LDA": -17.3, "methods_agree_on_the_sign": "yes", "note": "The two paths lead to different reversed states, by different routes, which the methods can rank differently."}, "the polarisation that reverses by the tetragonal structure, in μC/cm²": {"r²SCAN+rVV10": -1.1, "r²SCAN": -1.8, "PBEsol": -1.3, "LDA": -1.2, "methods_agree_on_the_sign": "yes"}, "the polarisation that reverses across the cation planes, in μC/cm²": {"r²SCAN+rVV10": 1.1, "r²SCAN": 1.6, "PBEsol": 1.5, "LDA": 1.4, "methods_agree_on_the_sign": "yes"}}, "r²SCAN+rVV10_structure_at_the_top_by_the_tetragonal_structure": {"cell_A": [[10.455, 0.0, 0.0], [0.0, 10.108, 0.0], [0.0, 0.0, 10.127]], "fractional_positions": {"Nb": "0.0074 0.9997 0.0108; 0.5057 0.5089 0.5179; 0.4902 0.7440 0.7649; 0.7507 0.4929 0.2550", "Hf": "0.0073 0.0019 0.4980; 0.0049 0.2481 0.2547; 0.9846 0.2451 0.7577; 0.0080 0.4985 0.0113; 0.0078 0.4993 0.5050; 0.9960 0.7481 0.2523; 0.9932 0.7477 0.7604; 0.2580 0.0140 0.2607; 0.2420 0.9992 0.7587; 0.2664 0.2579 0.0228; 0.2478 0.2484 0.5126; 0.2356 0.4943 0.7659; 0.2603 0.7500 0.0165; 0.2398 0.7545 0.5068; 0.5050 0.0057 0.0195; 0.5070 0.0106 0.5065; 0.4831 0.2433 0.7571; 0.4921 0.4962 0.0176; 0.4942 0.7490 0.2761; 0.7374 0.9933 0.2661; 0.7345 0.0049 0.7600; 0.7481 0.2513 0.0043; 0.7629 0.2381 0.4981; 0.7480 0.4981 0.7633; 0.7483 0.7503 0.0177; 0.7612 0.7394 0.5144", "Ca": "0.2473 0.5118 0.2662; 0.5019 0.2611 0.2680", "O": "0.1534 0.1327 0.1328; 0.1107 0.1295 0.3808; 0.1419 0.1255 0.6339; 0.0859 0.1070 0.8770; 0.0989 0.3812 0.1442; 0.1489 0.3790 0.4098; 0.0799 0.3861 0.6570; 0.1515 0.3687 0.9010; 0.1345 0.6468 0.1239; 0.0957 0.6397 0.3889; 0.1547 0.6214 0.6298; 0.0917 0.6130 0.8716; 0.0913 0.8961 0.1429; 0.1536 0.8871 0.3867; 0.0890 0.8768 0.6376; 0.1614 0.8700 0.8930; 0.3967 0.1203 0.1369; 0.3585 0.1286 0.3966; 0.3938 0.0996 0.6444; 0.3419 0.1183 0.8877; 0.3634 0.3816 0.1382; 0.4093 0.3824 0.4368; 0.3238 0.3417 0.6717; 0.4068 0.3652 0.8992; 0.4084 0.6356 0.1408; 0.3660 0.6363 0.4128; 0.4118 0.5973 0.6629; 0.3437 0.6159 0.8943; 0.3448 0.8741 0.1461; 0.4015 0.8839 0.3963; 0.3341 0.8391 0.6634; 0.4202 0.8625 0.8988; 0.6621 0.1227 0.1306; 0.6222 0.1248 0.3915; 0.6416 0.1372 0.6370; 0.5925 0.1397 0.8908; 0.6168 0.4038 0.1461; 0.6669 0.3950 0.4018; 0.5804 0.3955 0.6535; 0.6527 0.3965 0.9024; 0.6635 0.6443 0.1719; 0.6023 0.6330 0.4114; 0.6497 0.6437 0.6591; 0.5876 0.6527 0.9090; 0.5909 0.8859 0.1636; 0.6545 0.8799 0.4164; 0.5733 0.8885 0.6728; 0.6710 0.9032 0.9204; 0.9137 0.1283 0.1098; 0.8656 0.1141 0.3673; 0.8943 0.1182 0.6202; 0.8393 0.1336 0.8689; 0.8480 0.3640 0.1535; 0.9078 0.3586 0.3976; 0.8314 0.3589 0.6500; 0.9000 0.3745 0.8957; 0.8957 0.6099 0.1417; 0.8482 0.6081 0.3874; 0.8999 0.6174 0.6364; 0.8429 0.6324 0.8875; 0.8481 0.8687 0.1503; 0.9040 0.8575 0.4030; 0.8329 0.8623 0.6604; 0.9177 0.8749 0.9046"}}, "notes_on_the_results": {"doubts": ["In LDA the band with the layers changing roles turns sharply at its highest image, which thus wasn't climbing when the band ended. So that barrier is only that image's height, and may be no saddle's."]}, "run_times": ["tighter r²SCAN+rVV10 relaxations of the phases in our DFT code, 15 runs (96 atoms): 56 to 155 s each on 8 vCPUs (AMD EPYC 9755).", "one route's r²SCAN+rVV10 relaxations and elastic bands in our DFT code, with starts and steps from PET-MAD, 5 runs (96 atoms): 854 to 1,194 s each on 8 vCPUs (AMD EPYC 9755).", "a search for paths with PET-MAD, and its r²SCAN+rVV10 saddles in our DFT code, 2 runs (96 atoms): 1,036 to 1,833 s each on 16 vCPUs (AMD EPYC 9755).", "r²SCAN+rVV10 single points in our DFT code, with a search for lower electronic states and Bader charges (96 atoms): 2,164 s on 8 vCPUs (AMD EPYC 9755).", "the phases, bands and saddle relaxed again in r²SCAN, in our DFT code, with steps from PET-MAD (96 atoms): 2,314 s on 8 vCPUs (AMD EPYC 9755).", "tighter r²SCAN relaxations of the phases in our DFT code (96 atoms): 350 s on 8 vCPUs (AMD EPYC 9755).", "r²SCAN single points in our DFT code, with a search for lower electronic states (96 atoms): 1,018 s on 8 vCPUs (AMD EPYC 9755).", "the phases, bands and saddle relaxed again in PBEsol, in our DFT code, with steps from PET-MAD (96 atoms): 1,828 s on 8 vCPUs (AMD EPYC 9755).", "tighter PBEsol relaxations of the phases in our DFT code (96 atoms): 404 s on 8 vCPUs (AMD EPYC 9755).", "PBEsol single points in our DFT code, with a search for lower electronic states (96 atoms): 268 s on 8 vCPUs (AMD EPYC 9755).", "the phases, bands and saddle relaxed again in LDA, in our DFT code, with steps from PET-MAD (96 atoms): 2,842 s on 8 vCPUs (AMD EPYC 9755).", "tighter LDA relaxations of the phases in our DFT code (96 atoms): 212 s on 8 vCPUs (AMD EPYC 9755).", "LDA single points in our DFT code, with a search for lower electronic states (96 atoms): 209 s on 8 vCPUs (AMD EPYC 9755).", "HSE06 single points in our DFT code, with a search for lower electronic states, 2 runs (96 atoms): 78 to 108 s each on one H100.", "r²SCAN+rVV10 single points in our DFT code, with a search for lower electronic states and Berry phases (96 atoms): 2,512 s on 8 vCPUs (AMD EPYC 9755).", "r²SCAN single points in our DFT code, with a search for lower electronic states and Berry phases (96 atoms): 2,987 s on 8 vCPUs (AMD EPYC 9755).", "PBEsol single points in our DFT code, with a search for lower electronic states and Berry phases (96 atoms): 763 s on 8 vCPUs (AMD EPYC 9755).", "LDA single points in our DFT code, with a search for lower electronic states and Berry phases (96 atoms): 772 s on 8 vCPUs (AMD EPYC 9755).", "r²SCAN+rVV10 single points in our DFT code, with a search for lower electronic states, 3 runs (96 atoms): 206 to 322 s each on 8 vCPUs (AMD EPYC 9755)."]}